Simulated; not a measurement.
{"material": "amorphous Ge₃₆Sb₃₁Te₃₃", "nominal_atomic_percent": {"Ge": 36.0, "Sb": 31.0, "Te": 33.0}, "how_its_cells_were_made": "A learned potential (a NEP) cooled 6 melts of about 100 atoms (starting temperature 1200 K) at 0.7 K/ps, under 0.3 GPa, and another, PET-MAD, annealed them. VASP, in r²SCAN+rVV10 without spin, then relaxed each glass's atoms and volume at 0 K. The melts were cooled under a load, which was chosen to bring six trial glasses near their measured densities. So fast a quench leaves more disorder than a real glass has, and the composition may really crystallise or unmix.", "cell": "Number 5 of 6. One cell's values scatter about the glass's.", "atoms_in_the_cell": {"Ge": 35, "Sb": 30, "Te": 32}, "structure": {"method": "A learned potential's quench, last relaxed in r²SCAN+rVV10 by our DFT code.", "cubic_cell_side_angstrom": 14.316, "positions_angstrom": {"Ge": [[6.9, 2.59, 4.03], [4.3, 5.49, 12.71], [5.61, 9.0, 1.2], [7.0, 11.77, 13.35], [5.33, 9.93, 13.27], [8.31, 2.01, 7.3], [2.4, 12.98, 11.64], [9.27, 5.15, 2.37], [3.72, 5.8, 3.27], [0.07, 10.91, 10.6], [7.06, 13.37, 11.4], [1.88, 9.4, 2.33], [2.27, 2.88, 0.59], [7.22, 12.53, 1.4], [1.77, 10.8, 0.21], [0.2, 4.04, 14.19], [13.83, 5.55, 1.75], [3.62, 14.11, 6.67], [14.09, 10.87, 13.09], [2.33, 9.81, 10.42], [2.94, 9.44, 12.83], [2.31, 3.74, 2.89], [7.19, 6.64, 5.12], [3.55, 7.7, 1.68], [0.37, 8.8, 7.15], [1.65, 0.48, 0.47], [3.44, 3.65, 6.6], [13.92, 13.06, 9.43], [9.14, 1.19, 0.7], [3.16, 6.04, 5.66], [0.7, 11.01, 6.02], [5.92, 10.93, 2.75], [3.68, 1.75, 8.39], [9.01, 0.27, 12.54], [0.3, 13.96, 12.84]], "Sb": [[0.55, 6.69, 5.48], [10.94, 4.32, 5.94], [10.4, 13.98, 4.9], [5.35, 1.3, 12.58], [4.75, 3.49, 0.04], [5.89, 6.22, 9.04], [8.7, 9.27, 10.45], [6.74, 3.22, 10.75], [12.96, 1.42, 2.92], [1.13, 13.39, 7.27], [13.15, 0.88, 10.94], [2.36, 6.99, 13.72], [10.77, 11.28, 6.03], [10.81, 4.04, 12.84], [11.35, 12.46, 8.6], [4.49, 11.4, 10.05], [5.91, 8.63, 10.93], [14.09, 3.95, 3.85], [4.3, 7.84, 7.27], [11.15, 13.17, 11.77], [14.01, 7.98, 2.99], [11.92, 9.9, 9.97], [1.94, 7.6, 8.96], [14.07, 1.26, 6.05], [9.49, 5.29, 8.38], [2.89, 10.19, 4.7], [8.15, 8.14, 1.03], [12.79, 7.25, 11.38], [12.02, 8.52, 7.44], [9.56, 9.71, 3.12]], "Te": [[9.49, 2.2, 10.75], [9.74, 12.47, 2.17], [12.68, 2.1, 0.17], [6.81, 4.2, 6.41], [2.87, 1.26, 11.16], [7.35, 10.11, 4.79], [3.55, 2.05, 4.4], [10.04, 6.59, 11.7], [14.25, 4.67, 11.7], [0.76, 13.86, 2.72], [6.35, 1.11, 8.9], [3.68, 4.82, 10.22], [4.06, 12.52, 3.65], [7.62, 0.07, 5.55], [12.35, 5.85, 8.39], [11.39, 5.97, 0.9], [4.61, 11.69, 7.3], [11.52, 1.29, 7.31], [9.93, 6.72, 4.58], [6.72, 6.43, 12.71], [12.6, 12.72, 14.23], [3.5, 12.9, 14.22], [8.5, 7.88, 7.73], [13.03, 11.32, 4.32], [6.31, 5.33, 2.76], [0.91, 3.22, 7.69], [9.76, 2.78, 3.62], [8.37, 3.62, 14.17], [12.93, 8.66, 13.9], [9.09, 10.14, 13.43], [6.55, 0.71, 1.55], [8.09, 11.78, 9.36]]}}, "density": {"method": "The volume that VASP's r²SCAN+rVV10 gave after the learned potential's quench.", "known_error": "It was about 4% under the measured density in 32 chalcogenide glasses and films.", "g_per_cm3": 5.82}, "thermal_conductivity": {"method": "Calculated by the harmonic theory of Allen and Feldman, in r²SCAN+rVV10 without spin, by our plane-wave PAW DFT code. That relaxed the cell's atoms again at its volume, to 0.003 eV/Å, and found its force constants by perturbation theory, at 300 eV and Γ. They were interpolated to 4×4×4 wavevectors. The long-ranged forces of the Born charges are left out in this cell, where the filled and empty levels at that k-point, which may be a defect's, lie within 0.5 eV, and the levels there are smeared by 0.05 eV. A mode's diffusivity sums its couplings to the others by the heat flux, and we gave that sum's delta function a Gaussian's standard deviation of 0.34 meV, which is four spacings of the lower half of the modes. The modes have Bose–Einstein statistics, and the structure is frozen at every temperature. Anharmonicity, the long free paths of sound waves, any electrons' heat and a film's interfaces are left out.", "known_error": "It usually reads low, and it failed its check on changes. For about 35 chalcogenide glasses and films at room temperature, it gave a median of about 0.75 of the measured value, and 0.6 to 1.15 for eight in ten. Most bulk selenides read about 0.7, as did Ge₂Sb₂Te₅, the best-measured film, while one laboratory's films and two Te-rich glasses mostly read high. It followed the changes among bulk Ge–Ga–Se glasses, but among like tellurides it did worse than assuming none. Other temperatures are unchecked, and many such glasses soften or crystallise below 600 K.", "at_300_k_w_per_m_k": 0.192, "along_x_y_and_z_at_300_k_w_per_m_k": [0.174, 0.214, 0.189], "by_temperature_w_per_m_k": {"100 K": 0.178, "150 K": 0.186, "200 K": 0.19, "250 K": 0.191, "300 K": 0.192, "400 K": 0.193, "500 K": 0.193, "600 K": 0.194}}, "run_times": ["r²SCAN+rVV10 relaxation, perturbation theory and Allen–Feldman sums in our DFT code (97 atoms): 1,116 s on 16 vCPUs (AMD EPYC)."]}